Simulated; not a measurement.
{"material": "amorphous B₀.₉Al₀.₁O₁.₅ on Si", "family": "amorphous insulators on silicon, germanium and other cubic channels", "design": {"channel": "Si", "host": "B", "guest": "Al", "share": 0.1, "nitrogen": 0}, "what": "one periodic stack of amorphous B₀.₉Al₀.₁O₁.₅ and Si(001), with two interfaces", "formula": "Al6B52O103Si88", "method": "A stack is periodic, with two abrupt interfaces on Si(001), and has no native oxide, interlayer, hydrogen or fixed charge. The insulator has just enough extra anions to take the electrons of the faces' cut bonds. The insulator was melted and quenched between the faces by the learned potential PET-MAD, with every mass set to 25 u, under restraints that keep the channel whole, its back bonds free of anions, the anions apart and the film unpolarised. Then r²SCAN relaxed it for up to about eight steps at one k-point, with the channel's inner planes held, and lined up the two sides by the potentials at their atoms. The insulator's edges are medians over 6 cells of the glass alone, which PET-MAD quenched and r²SCAN relaxed. They are from PBE0 with 1/ε∞ of exact exchange, in one snapshot of PET-MAD's zero-point and 300 K vibrations. The channel's edges are HSE06's at r²SCAN's lattice, with the valence edge raised as spin–orbit coupling raises r²SCAN's. The code is our DFT code, but for the channel's lattice and spin–orbit shift and the glass's ε∞, which are VASP's.", "check_against_measurements": {"summary": "This method failed its check, against internal photoemission from one group on 12 channels and photoemission from seven groups on silicon. Between channels, a change in the insulator's conduction edge over the channel's valence edge was 0.68 eV off (root mean square), where 0.5 was allowed and predicting no change gives 0.70. A change of insulator was 0.69 eV off for electrons, against 0.64, and 0.87 for holes, against 0.92. Without silica, both were about twice as far off as predicting no change. Against internal photoemission, the conduction edges of insulators other than silica lay 0.5 eV too low on silicon, on average, and 0.5 eV too high on germanium. Barriers for holes were 0.7 eV too high on average, and Al₂O₃'s and HfO₂'s on silicon 0.9 to 2.3 eV too high. Nine of the alloy channels weren't compared, SiGe among them. The channel's gap, which the barrier for electrons subtracts, is unchecked, as are the density, the permittivity and the bonds.", "properties": {}}, "caveats": ["The potential feels no long-range field, and it sets where the ions near the interface end up, and so the interface's dipole. Melting eight pairs again in r²SCAN moved their mean barriers by up to 0.7 eV, and the standard errors leave that out.", "A stack has a gap if r²SCAN gives it over 0.3 eV at its one k-point. The others are averaged in, and the mean is unsound if they are the majority.", "By our own rule, a cell is partly crystallised if its cations' strongest Bragg peak is over half a perfect crystal's. Glassy ones have 0.15 to 0.4 of it, and some lie between.", "The hybrid's gaps of these glasses can miss those of real films by about 2 eV either way. Silica's is 9.9 eV against a measured 8.9 (Afanas'ev and Stesmans, 2000)."], "this_stack": {"electron_barrier_ev": 1.943, "hole_barrier_ev": 6.972, "r2scan_gap_at_one_k_point_ev": 1.233}, "mean_of_all_stacks": {"electron_barrier_ev": 2.492, "hole_barrier_ev": 6.423, "percent_with_a_gap": 90.0}, "partly_crystallised": false, "strongest_bragg_peak_of_the_cations": 0.159, "mean_atom_of_the_channel_faces": {"bonds_to_insulator_anions": 1.938, "bonds_to_insulator_cations": 0.0, "bonds_along_the_face": 0.125, "share_with_under_four_bonds": 0.0}, "largest_force_left_ev_angstrom": 0.075, "quench_ps": 14.1, "structure_from_learned_potential": {"lattice_angstrom": [[10.88, 0.0, 0.0], [0.0, 10.88, 0.0], [0.0, 0.0, 33.852]], "sites_fractional": [["Si", 0.9856, 0.9781, 0.3986], ["Si", 0.2673, 0.2681, 0.4016], ["Si", 0.9804, 0.4838, 0.3988], ["Si", 0.2708, 0.7594, 0.4005], ["Si", 0.4669, 0.9762, 0.4038], ["Si", 0.7846, 0.2684, 0.4037], ["Si", 0.4812, 0.4695, 0.4034], ["Si", 0.7726, 0.7794, 0.4038], ["Si", 0.1261, 0.3754, 0.3609], ["Si", 0.3704, 0.1216, 0.3621], ["Si", 0.126, 0.8661, 0.3608], ["Si", 0.3815, 0.6177, 0.3619], ["Si", 0.6279, 0.3662, 0.3643], ["Si", 0.8789, 0.1247, 0.3609], ["Si", 0.6244, 0.8804, 0.3643], ["Si", 0.8682, 0.6282, 0.3622], ["Si", 0.0025, 0.2496, 0.321], ["Si", 0.2467, 0.9985, 0.3214], ["Si", 0.9981, 0.7452, 0.3211], ["Si", 0.2503, 0.5016, 0.3212], ["Si", 0.501, 0.2456, 0.3226], ["Si", 0.7471, 0.0025, 0.3221], ["Si", 0.5037, 0.7503, 0.3227], ["Si", 0.7452, 0.4985, 0.3226], ["Si", 0.125, 0.125, 0.2812], ["Si", 0.375, 0.375, 0.2812], ["Si", 0.125, 0.625, 0.2812], ["Si", 0.375, 0.875, 0.2812], ["Si", 0.625, 0.125, 0.2812], ["Si", 0.875, 0.375, 0.2812], ["Si", 0.625, 0.625, 0.2812], ["Si", 0.875, 0.875, 0.2812], ["Si", 0.0, 0.0, 0.241], ["Si", 0.25, 0.25, 0.241], ["Si", 0.0, 0.5, 0.241], ["Si", 0.25, 0.75, 0.241], ["Si", 0.5, 0.0, 0.241], ["Si", 0.75, 0.25, 0.241], ["Si", 0.5, 0.5, 0.241], ["Si", 0.75, 0.75, 0.241], ["Si", 0.125, 0.375, 0.2009], ["Si", 0.375, 0.125, 0.2009], ["Si", 0.125, 0.875, 0.2009], ["Si", 0.375, 0.625, 0.2009], ["Si", 0.625, 0.375, 0.2009], ["Si", 0.875, 0.125, 0.2009], ["Si", 0.625, 0.875, 0.2009], ["Si", 0.875, 0.625, 0.2009], ["Si", 0.0, 0.25, 0.1607], ["Si", 0.25, 0.0, 0.1607], ["Si", 0.0, 0.75, 0.1607], ["Si", 0.25, 0.5, 0.1607], ["Si", 0.5, 0.25, 0.1607], ["Si", 0.75, 0.0, 0.1607], ["Si", 0.5, 0.75, 0.1607], ["Si", 0.75, 0.5, 0.1607], ["Si", 0.125, 0.125, 0.1205], ["Si", 0.375, 0.375, 0.1205], ["Si", 0.125, 0.625, 0.1205], ["Si", 0.375, 0.875, 0.1205], ["Si", 0.625, 0.125, 0.1205], ["Si", 0.875, 0.375, 0.1205], ["Si", 0.625, 0.625, 0.1205], ["Si", 0.875, 0.875, 0.1205], ["Si", 0.992, 0.0003, 0.079], ["Si", 0.2584, 0.2387, 0.0843], ["Si", 0.0074, 0.4924, 0.0781], ["Si", 0.2452, 0.757, 0.0809], ["Si", 0.4994, 0.0028, 0.0795], ["Si", 0.7433, 0.2558, 0.0781], ["Si", 0.4977, 0.507, 0.08], ["Si", 0.7555, 0.748, 0.0797], ["Si", 0.1452, 0.3505, 0.0407], ["Si", 0.3596, 0.1152, 0.0388], ["Si", 0.1159, 0.871, 0.0389], ["Si", 0.3812, 0.646, 0.0418], ["Si", 0.6069, 0.3799, 0.0365], ["Si", 0.8728, 0.1325, 0.0376], ["Si", 0.6408, 0.8894, 0.0426], ["Si", 0.8733, 0.6147, 0.0387], ["Si", 0.0506, 0.1969, 0.0021], ["Si", 0.197, 0.0275, 0.9983], ["Si", 0.0279, 0.7083, 0.0005], ["Si", 0.2695, 0.5469, 0.9925], ["Si", 0.423, 0.2929, 0.0048], ["Si", 0.7265, 0.0315, 0.996], ["Si", 0.5052, 0.7792, 0.0053], ["Si", 0.7591, 0.4802, 0.9962], ["O", 0.1333, 0.3013, 0.6688], ["O", 0.5715, 0.3717, 0.5328], ["O", 0.217, 0.6933, 0.4405], ["B", 0.3722, 0.1319, 0.5426], ["O", 0.7575, 0.7107, 0.5676], ["O", 0.6682, 0.9194, 0.9134], ["O", 0.1418, 0.7224, 0.5399], ["B", 0.1603, 0.5845, 0.4507], ["O", 0.953, 0.0866, 0.7903], ["B", 0.9533, 0.3639, 0.9551], ["O", 0.4917, 0.7483, 0.7117], ["O", 0.202, 0.2122, 0.4411], ["O", 0.3413, 0.4696, 0.8014], ["B", 0.4104, 0.803, 0.6863], ["B", 0.6911, 0.7963, 0.5872], ["B", 0.129, 0.6841, 0.8712], ["O", 0.0389, 0.919, 0.8248], ["O", 0.8484, 0.2915, 0.8919], ["B", 0.2397, 0.3381, 0.6871], ["O", 0.9866, 0.0414, 0.5491], ["O", 0.6556, 0.702, 0.9135], ["B", 0.2635, 0.639, 0.9221], ["O", 0.0473, 0.5396, 0.7165], ["B", 0.1384, 0.4771, 0.7366], ["B", 0.4603, 0.7978, 0.5084], ["B", 0.2675, 0.7059, 0.5313], ["O", 0.0325, 0.2685, 0.9589], ["B", 0.9631, 0.776, 0.9188], ["B", 0.2253, 0.4177, 0.8005], ["O", 0.7335, 0.9072, 0.5999], ["O", 0.0485, 0.5544, 0.4352], ["O", 0.4728, 0.8218, 0.9059], ["O", 0.2758, 0.3964, 0.0095], ["O", 0.968, 0.7251, 0.5853], ["B", 0.6332, 0.2889, 0.6761], ["O", 0.3083, 0.5878, 0.5331], ["O", 0.1242, 0.851, 0.5987], ["B", 0.6204, 0.4661, 0.7283], ["B", 0.0541, 0.9895, 0.7033], ["B", 0.7155, 0.1297, 0.7596], ["O", 0.1197, 0.1196, 0.8339], ["O", 0.1465, 0.7266, 0.8336], ["B", 0.0839, 0.7634, 0.5715], ["B", 0.7725, 0.4789, 0.8358], ["O", 0.8757, 0.8568, 0.906], ["O", 0.716, 0.5329, 0.9528], ["B", 0.5924, 0.8162, 0.9098], ["O", 0.3994, 0.0982, 0.5047], ["B", 0.5337, 0.7464, 0.6321], ["B", 0.7719, 0.1679, 0.4829], ["O", 0.3701, 0.3961, 0.5074], ["B", 0.8263, 0.1909, 0.6499], ["O", 0.441, 0.277, 0.9585], ["B", 0.0412, 0.0421, 0.8161], ["O", 0.3091, 0.8648, 0.7], ["B", 0.4685, 0.0156, 0.4845], ["O", 0.6098, 0.0715, 0.7709], ["O", 0.8767, 0.1065, 0.4916], ["O", 0.4033, 0.8595, 0.8023], ["B", 0.5245, 0.1345, 0.7931], ["O", 0.8149, 0.962, 0.9635], ["O", 0.2144, 0.5039, 0.4755], ["B", 0.0643, 0.6344, 0.691], ["B", 0.8101, 0.9862, 0.6179], ["O", 0.5133, 0.9099, 0.5], ["B", 0.3091, 0.7944, 0.7862], ["O", 0.5085, 0.6081, 0.8003], ["B", 0.0589, 0.2015, 0.6688], ["O", 0.5907, 0.1991, 0.8926], ["B", 0.1985, 0.8141, 0.692], ["Al", 0.0602, 0.009, 0.5922], ["B", 0.3841, 0.9678, 0.8223], ["O", 0.0907, 0.1376, 0.4959], ["O", 0.986, 0.9537, 0.7343], ["O", 0.7418, 0.5481, 0.4976], ["O", 0.2236, 0.9831, 0.9545], ["O", 0.2584, 0.7546, 0.9347], ["O", 0.8818, 0.8802, 0.4148], ["O", 0.7182, 0.5743, 0.8168], ["O", 0.6226, 0.4418, 0.7701], ["O", 0.7455, 0.2024, 0.4447], ["O", 0.9764, 0.7522, 0.9583], ["B", 0.1229, 0.8333, 0.814], ["O", 0.6322, 0.5876, 0.721], ["B", 0.2801, 0.1016, 0.6064], ["O", 0.7881, 0.3703, 0.5351], ["O", 0.5208, 0.6941, 0.5025], ["O", 0.8844, 0.3775, 0.4148], ["O", 0.0997, 0.8902, 0.6792], ["O", 0.8636, 0.4913, 0.8621], ["O", 0.2152, 0.6044, 0.8861], ["B", 0.2037, 0.2093, 0.8425], ["O", 0.9505, 0.2035, 0.6482], ["O", 0.6201, 0.1098, 0.9746], ["O", 0.3049, 0.0616, 0.5681], ["B", 0.4512, 0.3383, 0.5315], ["O", 0.4041, 0.0547, 0.9153], ["O", 0.7567, 0.275, 0.6701], ["O", 0.5424, 0.5268, 0.4415], ["O", 0.126, 0.5907, 0.9961], ["O", 0.0812, 0.1071, 0.6956], ["O", 0.181, 0.6918, 0.6924], ["O", 0.4299, 0.8821, 0.9823], ["O", 0.6076, 0.676, 0.6569], ["B", 0.6796, 0.3116, 0.5268], ["O", 0.0263, 0.7155, 0.8909], ["B", 0.3, 0.4978, 0.5052], ["O", 0.7145, 0.3612, 0.8294], ["O", 0.5818, 0.6766, 0.9795], ["B", 0.6501, 0.3164, 0.7901], ["B", 0.9833, 0.0951, 0.513], ["B", 0.9142, 0.0351, 0.756], ["Al", 0.5195, 0.1539, 0.9358], ["B", 0.4211, 0.2194, 0.6549], ["O", 0.197, 0.8544, 0.7815], ["O", 0.235, 0.4226, 0.7169], ["B", 0.5782, 0.6707, 0.6961], ["O", 0.288, 0.1872, 0.872], ["O", 0.548, 0.2203, 0.6574], ["O", 0.7078, 0.7276, 0.442], ["O", 0.3736, 0.3676, 0.4141], ["O", 0.3684, 0.8656, 0.4149], ["B", 0.6133, 0.5499, 0.7962], ["O", 0.5429, 0.2562, 0.8017], ["O", 0.1334, 0.4643, 0.7766], ["B", 0.3853, 0.5826, 0.7923], ["O", 0.1995, 0.3192, 0.8235], ["O", 0.4096, 0.245, 0.5552], ["O", 0.963, 0.4437, 0.9232], ["O", 0.1608, 0.0991, 0.618], ["Al", 0.0069, 0.8075, 0.6371], ["O", 0.8659, 0.3794, 0.9839], ["O", 0.8024, 0.0614, 0.7405], ["O", 0.355, 0.302, 0.6764], ["O", 0.4968, 0.0434, 0.4455], ["O", 0.735, 0.2512, 0.7672], ["Al", 0.7078, 0.2671, 0.8724], ["O", 0.3746, 0.1325, 0.6306], ["O", 0.8941, 0.5539, 0.5483], ["B", 0.1174, 0.133, 0.4565], ["O", 0.3083, 0.5443, 0.9467], ["Al", 0.6282, 0.6244, 0.4721], ["O", 0.3166, 0.6731, 0.7761], ["B", 0.7863, 0.9123, 0.9276], ["B", 0.8945, 0.4083, 0.892], ["B", 0.803, 0.4928, 0.5259], ["O", 0.933, 0.9512, 0.6252], ["B", 0.6483, 0.6387, 0.9475], ["O", 0.3382, 0.8026, 0.5222], ["Al", 0.3525, 0.8884, 0.9362], ["O", 0.4245, 0.0787, 0.808], ["O", 0.3215, 0.9723, 0.8572], ["B", 0.8712, 0.6603, 0.5659], ["O", 0.6845, 0.1955, 0.511], ["O", 0.9799, 0.6781, 0.6653], ["B", 0.3369, 0.0756, 0.8817], ["O", 0.57, 0.7705, 0.595], ["O", 0.7687, 0.0969, 0.6299], ["O", 0.4259, 0.7943, 0.6463], ["O", 0.0618, 0.0454, 0.4336], ["O", 0.5964, 0.3765, 0.7032]]}, "structure_after_r2scan": {"lattice_angstrom": [[10.88, 0.0, 0.0], [0.0, 10.88, 0.0], [0.0, 0.0, 33.852]], "sites_fractional": [["Si", 0.9844, 0.9795, 0.3991], ["Si", 0.2689, 0.272, 0.3992], ["Si", 0.9832, 0.4876, 0.3975], ["Si", 0.274, 0.7593, 0.4005], ["Si", 0.4642, 0.9798, 0.4015], ["Si", 0.7928, 0.27, 0.4023], ["Si", 0.4829, 0.4709, 0.4048], ["Si", 0.7737, 0.7802, 0.4022], ["Si", 0.1279, 0.3795, 0.36], ["Si", 0.3701, 0.1245, 0.3605], ["Si", 0.127, 0.8674, 0.3622], ["Si", 0.3847, 0.6186, 0.3625], ["Si", 0.6297, 0.3679, 0.3658], ["Si", 0.8821, 0.1254, 0.3601], ["Si", 0.625, 0.883, 0.3644], ["Si", 0.8696, 0.63, 0.3615], ["Si", 0.0047, 0.2514, 0.3204], ["Si", 0.2461, 0.9979, 0.3211], ["Si", 0.0001, 0.7474, 0.3211], ["Si", 0.2533, 0.5044, 0.3208], ["Si", 0.5037, 0.2484, 0.3223], ["Si", 0.7482, 0.0033, 0.3216], ["Si", 0.5047, 0.7517, 0.3226], ["Si", 0.7462, 0.4987, 0.3225], ["Si", 0.125, 0.125, 0.2812], ["Si", 0.375, 0.375, 0.2812], ["Si", 0.125, 0.625, 0.2812], ["Si", 0.375, 0.875, 0.2812], ["Si", 0.625, 0.125, 0.2812], ["Si", 0.875, 0.375, 0.2812], ["Si", 0.625, 0.625, 0.2812], ["Si", 0.875, 0.875, 0.2812], ["Si", 0.0, 0.0, 0.241], ["Si", 0.25, 0.25, 0.241], ["Si", 0.0, 0.5, 0.241], ["Si", 0.25, 0.75, 0.241], ["Si", 0.5, 0.0, 0.241], ["Si", 0.75, 0.25, 0.241], ["Si", 0.5, 0.5, 0.241], ["Si", 0.75, 0.75, 0.241], ["Si", 0.125, 0.375, 0.2009], ["Si", 0.375, 0.125, 0.2009], ["Si", 0.125, 0.875, 0.2009], ["Si", 0.375, 0.625, 0.2009], ["Si", 0.625, 0.375, 0.2009], ["Si", 0.875, 0.125, 0.2009], ["Si", 0.625, 0.875, 0.2009], ["Si", 0.875, 0.625, 0.2009], ["Si", 0.0, 0.25, 0.1607], ["Si", 0.25, 0.0, 0.1607], ["Si", 0.0, 0.75, 0.1607], ["Si", 0.25, 0.5, 0.1607], ["Si", 0.5, 0.25, 0.1607], ["Si", 0.75, 0.0, 0.1607], ["Si", 0.5, 0.75, 0.1607], ["Si", 0.75, 0.5, 0.1607], ["Si", 0.125, 0.125, 0.1205], ["Si", 0.375, 0.375, 0.1205], ["Si", 0.125, 0.625, 0.1205], ["Si", 0.375, 0.875, 0.1205], ["Si", 0.625, 0.125, 0.1205], ["Si", 0.875, 0.375, 0.1205], ["Si", 0.625, 0.625, 0.1205], ["Si", 0.875, 0.875, 0.1205], ["Si", 0.9919, 0.9991, 0.0786], ["Si", 0.2577, 0.2392, 0.0847], ["Si", 0.0057, 0.4941, 0.0782], ["Si", 0.2449, 0.7574, 0.0807], ["Si", 0.4993, 0.0027, 0.0801], ["Si", 0.7445, 0.2533, 0.0776], ["Si", 0.498, 0.5065, 0.0803], ["Si", 0.7545, 0.7488, 0.08], ["Si", 0.1411, 0.3509, 0.0425], ["Si", 0.3584, 0.114, 0.0396], ["Si", 0.1163, 0.8718, 0.0378], ["Si", 0.3818, 0.6454, 0.0424], ["Si", 0.6061, 0.3782, 0.0369], ["Si", 0.8724, 0.1295, 0.036], ["Si", 0.6387, 0.8889, 0.0429], ["Si", 0.8698, 0.6156, 0.0383], ["Si", 0.0503, 0.2005, 0.0027], ["Si", 0.1971, 0.0323, 0.9986], ["Si", 0.0273, 0.706, 0.0011], ["Si", 0.268, 0.5451, 0.9947], ["Si", 0.4235, 0.2897, 0.0059], ["Si", 0.7251, 0.0244, 0.996], ["Si", 0.5061, 0.7771, 0.0058], ["Si", 0.7549, 0.4791, 0.9967], ["O", 0.1777, 0.322, 0.659], ["O", 0.5509, 0.3945, 0.5383], ["O", 0.2275, 0.6894, 0.4417], ["B", 0.363, 0.1171, 0.536], ["O", 0.7741, 0.7258, 0.5739], ["O", 0.6363, 0.884, 0.9189], ["O", 0.1658, 0.7192, 0.541], ["B", 0.1634, 0.5837, 0.4502], ["O", 0.9889, 0.112, 0.7913], ["B", 0.9541, 0.369, 0.9565], ["O", 0.498, 0.7422, 0.7098], ["O", 0.1985, 0.2104, 0.4371], ["O", 0.3582, 0.4755, 0.7954], ["B", 0.4319, 0.8238, 0.6875], ["B", 0.7276, 0.8364, 0.5847], ["B", 0.1289, 0.6981, 0.8727], ["O", 0.0538, 0.9317, 0.8239], ["O", 0.8501, 0.3083, 0.8926], ["B", 0.2721, 0.3756, 0.6777], ["O", 0.0127, 0.0641, 0.5478], ["O", 0.6058, 0.6679, 0.9101], ["B", 0.2526, 0.6425, 0.9262], ["O", 0.0679, 0.567, 0.7124], ["B", 0.1592, 0.4974, 0.73], ["B", 0.4824, 0.7981, 0.5095], ["B", 0.2908, 0.7028, 0.5308], ["O", 0.0337, 0.2739, 0.9592], ["B", 0.9496, 0.7616, 0.9192], ["B", 0.2446, 0.4187, 0.7931], ["O", 0.7904, 0.9436, 0.5822], ["O", 0.0518, 0.5601, 0.4339], ["O", 0.4383, 0.8088, 0.9021], ["O", 0.2743, 0.3942, 0.0101], ["O", 0.9893, 0.7474, 0.5835], ["B", 0.6689, 0.3092, 0.6688], ["O", 0.3287, 0.5851, 0.5279], ["O", 0.1524, 0.8681, 0.5952], ["B", 0.6417, 0.4653, 0.726], ["B", 0.0817, 0.0268, 0.6992], ["B", 0.7525, 0.1643, 0.7574], ["O", 0.1637, 0.1144, 0.8341], ["O", 0.1629, 0.7405, 0.8357], ["B", 0.108, 0.7755, 0.5698], ["B", 0.7712, 0.5007, 0.8393], ["O", 0.8361, 0.8068, 0.9095], ["O", 0.7055, 0.5218, 0.9519], ["B", 0.5558, 0.7888, 0.909], ["O", 0.3602, 0.0505, 0.5032], ["B", 0.5692, 0.7968, 0.634], ["B", 0.7746, 0.2046, 0.4841], ["O", 0.3435, 0.3752, 0.5131], ["B", 0.865, 0.2272, 0.6367], ["O", 0.4376, 0.274, 0.9592], ["B", 0.0712, 0.0543, 0.8161], ["O", 0.3311, 0.8862, 0.7018], ["B", 0.4565, 0.0045, 0.4801], ["O", 0.6399, 0.1078, 0.7572], ["O", 0.8599, 0.1509, 0.5083], ["O", 0.4273, 0.8714, 0.7883], ["B", 0.5453, 0.156, 0.7797], ["O", 0.7993, 0.945, 0.9618], ["O", 0.2103, 0.498, 0.4757], ["B", 0.0833, 0.6646, 0.6879], ["B", 0.8551, 0.0237, 0.6047], ["O", 0.5232, 0.9085, 0.4942], ["B", 0.3245, 0.8049, 0.7815], ["O", 0.5198, 0.6203, 0.7944], ["B", 0.1007, 0.2191, 0.6539], ["O", 0.5973, 0.2, 0.8943], ["B", 0.2201, 0.8427, 0.6906], ["Al", 0.1098, 0.0302, 0.5849], ["B", 0.4202, 0.9848, 0.8067], ["O", 0.0737, 0.1774, 0.4919], ["O", 0.0284, 0.993, 0.7334], ["O", 0.756, 0.5503, 0.4971], ["O", 0.229, 0.9957, 0.954], ["O", 0.2415, 0.7558, 0.9409], ["O", 0.8813, 0.8809, 0.4151], ["O", 0.7262, 0.5925, 0.8161], ["O", 0.6442, 0.4566, 0.7682], ["O", 0.7753, 0.1947, 0.4442], ["O", 0.9824, 0.7414, 0.9571], ["B", 0.1393, 0.8444, 0.8152], ["O", 0.6428, 0.581, 0.7121], ["B", 0.2892, 0.1456, 0.6056], ["O", 0.7677, 0.4036, 0.548], ["O", 0.5496, 0.6979, 0.5074], ["O", 0.8892, 0.3811, 0.4148], ["O", 0.128, 0.9232, 0.6763], ["O", 0.8607, 0.512, 0.8659], ["O", 0.2044, 0.613, 0.8895], ["B", 0.2433, 0.2129, 0.8359], ["O", 0.987, 0.2464, 0.6359], ["O", 0.6203, 0.1067, 0.9747], ["O", 0.2813, 0.0889, 0.5681], ["B", 0.4462, 0.33, 0.5303], ["O", 0.4123, 0.0565, 0.9111], ["O", 0.7899, 0.3008, 0.6598], ["O", 0.5384, 0.5255, 0.4451], ["O", 0.1237, 0.5871, 0.9979], ["O", 0.0906, 0.1432, 0.6883], ["O", 0.2006, 0.7206, 0.6889], ["O", 0.4331, 0.8766, 0.9804], ["O", 0.6337, 0.7102, 0.6557], ["B", 0.6665, 0.3516, 0.5296], ["O", 0.0213, 0.739, 0.8871], ["B", 0.2961, 0.4886, 0.5045], ["O", 0.7048, 0.3855, 0.834], ["O", 0.5892, 0.6774, 0.9802], ["B", 0.6691, 0.3336, 0.7932], ["B", 0.9815, 0.1298, 0.5147], ["B", 0.9549, 0.0726, 0.755], ["Al", 0.5197, 0.1531, 0.9369], ["B", 0.4522, 0.2715, 0.6454], ["O", 0.2134, 0.8663, 0.7826], ["O", 0.2576, 0.4559, 0.7081], ["B", 0.5915, 0.6769, 0.6923], ["O", 0.3406, 0.1983, 0.8606], ["O", 0.5778, 0.2623, 0.6457], ["O", 0.71, 0.7246, 0.4404], ["O", 0.3738, 0.3689, 0.4153], ["O", 0.3698, 0.8675, 0.4153], ["B", 0.6268, 0.5646, 0.7935], ["O", 0.5594, 0.2687, 0.7969], ["O", 0.1536, 0.4657, 0.7687], ["B", 0.3972, 0.5916, 0.7874], ["O", 0.2195, 0.3156, 0.8137], ["O", 0.4423, 0.2098, 0.543], ["O", 0.9642, 0.456, 0.9259], ["O", 0.1735, 0.1322, 0.6217], ["Al", 0.0311, 0.8403, 0.6341], ["O", 0.8636, 0.3801, 0.9842], ["O", 0.8461, 0.1053, 0.7384], ["O", 0.3946, 0.3588, 0.6671], ["O", 0.4827, 0.053, 0.4442], ["O", 0.7702, 0.2736, 0.7762], ["Al", 0.7066, 0.284, 0.8765], ["O", 0.3912, 0.1883, 0.622], ["O", 0.9054, 0.5731, 0.5489], ["B", 0.1065, 0.1456, 0.4541], ["O", 0.3035, 0.5461, 0.9482], ["Al", 0.6373, 0.6228, 0.4714], ["O", 0.3225, 0.6811, 0.7736], ["B", 0.7567, 0.8778, 0.9305], ["B", 0.8947, 0.4252, 0.8947], ["B", 0.8061, 0.5104, 0.53], ["O", 0.9672, 0.9835, 0.621], ["B", 0.6308, 0.6229, 0.9465], ["O", 0.364, 0.801, 0.5269], ["Al", 0.3412, 0.886, 0.9379], ["O", 0.4417, 0.0902, 0.7851], ["O", 0.3945, 0.9903, 0.8454], ["B", 0.8883, 0.6788, 0.5673], ["O", 0.6766, 0.2629, 0.5016], ["O", 0.9985, 0.714, 0.6635], ["B", 0.3836, 0.084, 0.8733], ["O", 0.6103, 0.8413, 0.5996], ["O", 0.8098, 0.135, 0.6148], ["O", 0.4617, 0.8446, 0.6489], ["O", 0.0474, 0.0475, 0.4374], ["O", 0.6399, 0.3616, 0.7053]]}, "definitions": "The barrier for holes is the channel's valence edge less the insulator's, and that for electrons is the insulator's conduction edge less the channel's. By our own rule, the glass's valence edge passes over one filled level for every 20 anions, which in oxides usually puts it 0.2 to 0.7 eV under the highest, and with nitrogen can put it further. Its conduction edge passes over up to as many empty levels that are spread over fewer than ten atoms.", "run_times": ["r²SCAN and HSE06 on the channel's crystal in our DFT code (8 atoms): 26 s on 16 vCPUs (Intel Xeon).", "melt, quench and vibrations of the glass with PET-MAD, 6 runs (130 atoms): 1,109 to 1,446 s each on 4 vCPUs (Intel Xeon).", "r²SCAN relaxation of the glass in our DFT code, 6 runs (130 atoms): 233 to 2,054 s each on 16 vCPUs (AMD EPYC, Intel Xeon).", "levels of the glass in our DFT code, once with HSE06 and twice with dielectric-dependent PBE0, 6 runs (130 atoms): 219 to 491 s each on 16 vCPUs (AMD EPYC, Intel Xeon).", "melt and quench of the insulator on the channel with PET-MAD, 10 runs (249 atoms): 876 to 1,193 s each on 16 vCPUs (AMD EPYC, Intel Xeon).", "r²SCAN relaxation of the stack in our DFT code, 10 runs (249 atoms): 139 to 665 s each on 16 vCPUs (AMD EPYC, Intel Xeon)."]}